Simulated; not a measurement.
{"material": "amorphous Nb₀.₈Hf₀.₂O₁.₇₅N₀.₄₄ on GaN", "family": "amorphous insulators on GaN and silicon carbide", "design": {"channel": "GaN", "host": "Nb", "guest": "Hf", "share": 0.2, "nitrogen": 0.2}, "what": "one cell of amorphous Nb₀.₈Hf₀.₂O₁.₇₅N₀.₄₄", "formula": "Hf6Nb25N13O55", "method": "Quenched from the melt with the learned potential PET-MAD, which also gave the vibrations, and relaxed with its cell in r²SCAN (our DFT code). The gap with vibrations is from one snapshot, so its difference from the gap at rest is noisy. A gap is at Γ. It passes over one filled level for every 20 anions, and up to as many empty ones that are spread over fewer than ten atoms. The number of empty levels that are passed over is 1 in r²SCAN, 0 in HSE06, and in dielectric-dependent PBE0 0 at rest and 1 in the snapshot. So those four gaps may not all end on the same level. With no empty level passed over in each, and the same filled ones, the gaps would be 2.79, 3.65, 4.01 and 3.62 eV. Our DFT code is version 0.2.0, and VASP is version 6.6.1, in our patched build r10. PET-MAD gives forces in two ways, as the gradient of its energy and by a quicker direct prediction, which needn't agree with it. This cell was quenched with the gradient, and the glasses in the method's own check against measurements with the direct forces. The optical permittivity is from r²SCAN in VASP.", "check_against_measurements": {"summary": "Barriers for holes were compared with 18 photoemission values from three groups, mostly of simple oxides on GaN. A change of insulator within one group's values was 0.63 eV off, against 1.03 eV for predicting no change, but among the metal oxides alone it was hardly better than predicting no change. Barriers for electrons failed the same check (1.6 eV off, no better than no change), and oxynitrides, the interface's own dipole and the other properties are unchecked.", "properties": {"barrier for holes": {"bar": "missed, with an error in a change of 0.63 eV, where 0.5 was allowed and predicting no change gives 1.03", "least_change_taken_as_resolved": "0.65 eV"}}, "failed": {"barrier for electrons": "an error in a change of 1.63 eV, against a bar of 0.50 and 1.60 for predicting no change"}}, "known_limit": "Against 12 measured cases on GaN and SiC, ten of this method's conduction edges were within about 0.8 eV, as often high as low. MgO's was about 3 eV too low, and that of an oxide of Al and Ti 1.5 eV too high. So a change in the barrier for electrons between insulators was no better than predicting none.", "caveats": ["By our own rule, a cell is partly crystallised if its cations' strongest Bragg peak is over half a perfect crystal's. Glassy ones have 0.15 to 0.4 of it, and some lie between.", "The hybrid's gaps of these glasses can miss those of real films by about 2 eV either way. Silica's is 9.9 eV against a measured 8.9 (Afanas'ev and Stesmans, 2000), and MgO's barriers on GaN are 2.3 eV for holes and 0.1 for electrons, against a measured 1.2 and 2.8 (Supardan and colleagues, 2019)."], "quench_ps": 13.8, "partly_crystallised": false, "density_g_cm3": 5.109, "optical_permittivity_zz": 5.008, "gap_ev": {"r2scan": 2.871, "hse06": 3.654, "dielectric_dependent_pbe0": 4.01, "dielectric_dependent_pbe0_with_vibrations": 3.742}, "cations": {"Hf": {"anions_around": 5.667, "median_bond_angstrom": 2.082}, "Nb": {"anions_around": 5.44, "median_bond_angstrom": 1.976}}, "largest_force_left_ev_angstrom": 0.05, "structure_from_learned_potential": {"lattice_angstrom": [[11.323, 0.0, 0.0], [0.0, 11.323, 0.0], [0.0, 0.0, 11.323]], "sites_fractional": [["Hf", 0.9662, 0.5512, 0.6456], ["Nb", 0.25, 0.6293, 0.5295], ["Hf", 0.8398, 0.2566, 0.8946], ["Nb", 0.5182, 0.1545, 0.6384], ["Nb", 0.7331, 0.7261, 0.1504], ["O", 0.1743, 0.8034, 0.9653], ["O", 0.555, 0.1878, 0.2213], ["Nb", 0.934, 0.2006, 0.3509], ["O", 0.603, 0.5567, 0.3986], ["O", 0.8813, 0.1647, 0.7492], ["O", 0.7328, 0.3726, 0.8004], ["N", 0.5419, 0.0373, 0.9041], ["O", 0.225, 0.8504, 0.2059], ["Nb", 0.4543, 0.0945, 0.3264], ["O", 0.0662, 0.7972, 0.4254], ["O", 0.2713, 0.0254, 0.8887], ["O", 0.0617, 0.5591, 0.8023], ["O", 0.6909, 0.8437, 0.0345], ["O", 0.2559, 0.3052, 0.559], ["N", 0.3018, 0.1932, 0.3053], ["O", 0.4805, 0.4367, 0.1274], ["O", 0.8047, 0.7805, 0.4757], ["Hf", 0.1852, 0.5647, 0.2147], ["O", 0.1905, 0.5381, 0.409], ["Nb", 0.7603, 0.48, 0.3907], ["N", 0.3792, 0.1844, 0.7544], ["Nb", 0.1804, 0.8988, 0.3542], ["Nb", 0.4486, 0.6261, 0.7729], ["O", 0.3513, 0.6112, 0.231], ["O", 0.7414, 0.4545, 0.5583], ["O", 0.6292, 0.8445, 0.7759], ["O", 0.7352, 0.2898, 0.0373], ["O", 0.504, 0.2718, 0.9833], ["O", 0.3478, 0.1004, 0.0861], ["N", 0.9285, 0.565, 0.4615], ["Nb", 0.4966, 0.5289, 0.2657], ["Nb", 0.5664, 0.8694, 0.9291], ["O", 0.6596, 0.4199, 0.2461], ["O", 0.514, 0.6955, 0.9003], ["N", 0.0833, 0.2865, 0.4145], ["Nb", 0.0101, 0.7189, 0.0475], ["O", 0.9742, 0.8764, 0.1052], ["O", 0.9853, 0.7477, 0.8847], ["O", 0.8595, 0.075, 0.2489], ["Nb", 0.3499, 0.3642, 0.7086], ["Nb", 0.0778, 0.2551, 0.5752], ["Nb", 0.424, 0.8553, 0.5262], ["O", 0.0909, 0.0243, 0.328], ["Nb", 0.9605, 0.0479, 0.1203], ["O", 0.9723, 0.3616, 0.9265], ["N", 0.5389, 0.3175, 0.6248], ["Nb", 0.1181, 0.4377, 0.9278], ["O", 0.8554, 0.6551, 0.0576], ["O", 0.1296, 0.0539, 0.0792], ["O", 0.3821, 0.7417, 0.6398], ["O", 0.8386, 0.9097, 0.6727], ["O", 0.313, 0.7519, 0.4313], ["Nb", 0.1398, 0.7261, 0.8118], ["Nb", 0.2592, 0.0228, 0.7267], ["O", 0.8346, 0.6439, 0.6986], ["N", 0.5852, 0.8358, 0.5174], ["N", 0.1219, 0.5739, 0.0394], ["O", 0.1828, 0.8718, 0.7265], ["O", 0.3424, 0.5208, 0.606], ["O", 0.8875, 0.1062, 0.9903], ["Hf", 0.2667, 0.9279, 0.0506], ["Nb", 0.4234, 0.1417, 0.9302], ["Nb", 0.263, 0.3325, 0.383], ["O", 0.951, 0.1429, 0.525], ["O", 0.0376, 0.6722, 0.2321], ["N", 0.4995, 0.1363, 0.4704], ["O", 0.7853, 0.837, 0.2613], ["O", 0.4026, 0.9832, 0.6413], ["N", 0.2231, 0.3906, 0.7967], ["N", 0.4745, 0.4627, 0.7917], ["O", 0.5907, 0.6596, 0.1799], ["O", 0.4246, 0.8645, 0.0214], ["O", 0.0225, 0.2098, 0.1917], ["Nb", 0.9255, 0.7018, 0.3772], ["Hf", 0.7202, 0.7655, 0.6474], ["Hf", 0.1985, 0.2101, 0.1462], ["O", 0.1951, 0.3892, 0.2297], ["N", 0.8353, 0.3245, 0.36], ["O", 0.5986, 0.619, 0.6749], ["O", 0.8055, 0.6119, 0.2798], ["O", 0.1457, 0.1138, 0.6587], ["N", 0.7522, 0.0392, 0.4665], ["O", 0.3311, 0.968, 0.4135], ["Nb", 0.6, 0.313, 0.1251], ["Nb", 0.692, 0.9109, 0.3946], ["O", 0.6651, 0.0989, 0.6875], ["Nb", 0.6336, 0.4404, 0.6919], ["O", 0.5534, 0.9545, 0.3022], ["Nb", 0.8207, 0.0621, 0.6285], ["O", 0.282, 0.6461, 0.8261], ["O", 0.116, 0.6651, 0.6247], ["O", 0.9944, 0.3762, 0.6461], ["O", 0.2031, 0.3153, 0.0092], ["O", 0.4052, 0.4215, 0.3669]]}, "structure_after_r2scan": {"lattice_angstrom": [[11.046, 0.048, 0.012], [0.048, 11.255, 0.15], [0.012, 0.15, 11.65]], "sites_fractional": [["Hf", 0.9629, 0.5498, 0.645], ["Nb", 0.2309, 0.6301, 0.5113], ["Hf", 0.8305, 0.2598, 0.8971], ["Nb", 0.5132, 0.1661, 0.6271], ["Nb", 0.735, 0.7267, 0.1562], ["O", 0.1651, 0.8052, 0.9643], ["O", 0.5553, 0.1868, 0.2142], ["Nb", 0.9191, 0.1741, 0.3657], ["O", 0.6022, 0.549, 0.3995], ["O", 0.8694, 0.1615, 0.7577], ["O", 0.7299, 0.3765, 0.7963], ["N", 0.5491, 0.0437, 0.9066], ["O", 0.2349, 0.8621, 0.2052], ["Nb", 0.4565, 0.0977, 0.3252], ["O", 0.0959, 0.7631, 0.4198], ["O", 0.2737, 0.0271, 0.8854], ["O", 0.057, 0.5573, 0.8006], ["O", 0.6895, 0.8516, 0.048], ["O", 0.2598, 0.308, 0.5542], ["N", 0.2963, 0.1822, 0.2964], ["O", 0.4724, 0.4408, 0.1289], ["O", 0.8245, 0.7859, 0.4815], ["Hf", 0.1806, 0.5567, 0.2088], ["O", 0.1845, 0.5274, 0.4001], ["Nb", 0.7608, 0.472, 0.3901], ["N", 0.3836, 0.1896, 0.7514], ["Nb", 0.1925, 0.8909, 0.3541], ["Nb", 0.4512, 0.6363, 0.7772], ["O", 0.3457, 0.6124, 0.2312], ["O", 0.7476, 0.456, 0.5578], ["O", 0.6431, 0.848, 0.7849], ["O", 0.734, 0.3081, 0.0363], ["O", 0.5004, 0.2772, 0.9834], ["O", 0.3431, 0.1015, 0.0763], ["N", 0.9313, 0.5602, 0.4606], ["Nb", 0.4927, 0.5245, 0.2683], ["Nb", 0.5733, 0.8743, 0.9319], ["O", 0.6561, 0.4165, 0.2479], ["O", 0.5228, 0.6953, 0.9008], ["N", 0.0828, 0.2728, 0.4163], ["Nb", 0.0094, 0.7182, 0.044], ["O", 0.9642, 0.8733, 0.1036], ["O", 0.977, 0.7421, 0.8839], ["O", 0.8401, 0.063, 0.2463], ["Nb", 0.3496, 0.3727, 0.7037], ["Nb", 0.0849, 0.2597, 0.5763], ["Nb", 0.4369, 0.8603, 0.5321], ["O", 0.0784, 0.0016, 0.3478], ["Nb", 0.9461, 0.0446, 0.1223], ["O", 0.9695, 0.3579, 0.9218], ["N", 0.5386, 0.3297, 0.6173], ["Nb", 0.1165, 0.437, 0.9239], ["O", 0.8485, 0.6533, 0.0596], ["O", 0.1199, 0.0518, 0.0775], ["O", 0.4002, 0.7634, 0.656], ["O", 0.8524, 0.9118, 0.6745], ["O", 0.3332, 0.7466, 0.4424], ["Nb", 0.1324, 0.7256, 0.8081], ["Nb", 0.2618, 0.0239, 0.728], ["O", 0.8303, 0.6388, 0.7028], ["N", 0.6048, 0.8503, 0.5227], ["N", 0.1189, 0.5706, 0.0363], ["O", 0.1806, 0.8742, 0.7275], ["O", 0.326, 0.5338, 0.6021], ["O", 0.8727, 0.1089, 0.9956], ["Hf", 0.2612, 0.9289, 0.0443], ["Nb", 0.4236, 0.1482, 0.9255], ["Nb", 0.2555, 0.3204, 0.3765], ["O", 0.9596, 0.1419, 0.5416], ["O", 0.0383, 0.6718, 0.2247], ["N", 0.4905, 0.1541, 0.4623], ["O", 0.7948, 0.8261, 0.2726], ["O", 0.403, 0.9971, 0.632], ["N", 0.22, 0.3892, 0.794], ["N", 0.4715, 0.4687, 0.7852], ["O", 0.5908, 0.6597, 0.1856], ["O", 0.4229, 0.8638, 0.0104], ["O", 0.0154, 0.1894, 0.2057], ["Nb", 0.9288, 0.6968, 0.3759], ["Hf", 0.728, 0.7742, 0.6537], ["Hf", 0.1919, 0.2048, 0.1428], ["O", 0.187, 0.3793, 0.2267], ["N", 0.8288, 0.3087, 0.3701], ["O", 0.5991, 0.6271, 0.6731], ["O", 0.8107, 0.6023, 0.2818], ["O", 0.1453, 0.1209, 0.671], ["N", 0.784, 0.0519, 0.4585], ["O", 0.3383, 0.9653, 0.4144], ["Nb", 0.5955, 0.3187, 0.1237], ["Nb", 0.7144, 0.9202, 0.3964], ["O", 0.6592, 0.0922, 0.6646], ["Nb", 0.6359, 0.4502, 0.6852], ["O", 0.5677, 0.9591, 0.3146], ["Nb", 0.8275, 0.0663, 0.6343], ["O", 0.2797, 0.6503, 0.8297], ["O", 0.1089, 0.6678, 0.6264], ["O", 0.9921, 0.376, 0.6433], ["O", 0.2001, 0.3149, 0.0085], ["O", 0.4023, 0.4147, 0.3624]]}, "run_times": ["r²SCAN and HSE06 on the channel's crystal in our DFT code (4 atoms): 11 s on 16 vCPUs (Intel Xeon).", "melt and quench of the insulator on the channel with PET-MAD, 10 runs (284 atoms): 908 to 1,603 s each on 16 vCPUs (AMD EPYC).", "r²SCAN relaxation of the stack in our DFT code, 10 runs (374 atoms): 528 to 2,348 s each on 16 vCPUs (Intel Xeon).", "melt, quench and vibrations of the glass with PET-MAD, on its energy's gradient, 6 runs (99 atoms): 1,814 to 4,897 s each on 4 vCPUs (AMD EPYC, Intel Xeon).", "r²SCAN relaxation of the glass in our DFT code, 6 runs (99 atoms): 146 to 607 s each on 16 vCPUs (AMD EPYC, Intel Xeon).", "levels of the glass in our DFT code, once with HSE06 and twice with dielectric-dependent PBE0, 6 runs (99 atoms): 268 to 704 s each on 16 vCPUs (AMD EPYC, Intel Xeon)."]}